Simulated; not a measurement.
{"formula": "Mn5Si2O10", "space_group": "P2_1/c", "property": "orbital make-up of the electronic states", "method": {"name": "r²SCAN+U (U = 1.7 eV on Mn), with Löwdin's projections of the states", "program": "our DFT code", "known_error": "In our tests on eleven compounds of Cr to Ni, VASP's U, which acts on other orbitals than our DFT code's, gave the d states 1 to 9 points more of the valence edge, in one made the lowest empty state another band's, and moved the d states' centre up by up to 0.4 eV and the anion's p down by up to 0.6 in the five where those were compared, while another choice of orbitals often changes a share by 10 to 60% of itself."}, "notes": ["Our DFT code projects the states on free atoms' orbitals, made orthogonal by Löwdin's method, and our own script averages over energy, so counts and shares are approximate.", "A shell's centre is the mean energy of the middle 80% of its filled states, over all its element's atoms, and its marks are the means around their 10% and 90% points. Its count includes its share of the bonds, so a formally empty shell has one too.", "What a shell has below the lowest energy that is counted, as in the 2s bands of N, O and F, is left out, so its count can be short.", "Energies are from the valence-band top, and states are counted down to −12 eV. A shell may have gaps between its marks, so its centre is a mean and needn't be a level. Weight in a distant band can pull a mark far out, and the centre too.", "The U lowers the filled states of the shell that it acts on and raises the empty ones, so these figures depend on its size.", "The shares of the highest filled and the lowest empty state are means over any states that are degenerate with them. Those within 0.3 eV can differ, since a flatter band nearby can outweigh that state.", "The rest of the states lies in shells that aren't named, such as most elements' outer s, or in no orbital, as between the atoms. Most metals' empty p shells aren't projected on, so their neighbours' counts and shares take in part of that weight.", "The remaining notes are on the crystal's structure and ground state.", "In our tests on oxides, the gap in r²SCAN with a U missed measured ones by 0.5 eV on average, and was about as often too wide as too narrow.", "r²SCAN+U can choose the wrong magnetic order, or give one to a crystal that really has none."], "caution": "The crystal's structure or ground state is in some doubt; see the notes after the results.", "structure": {"cell": {"a": 7.916, "b": 4.814, "c": 10.533, "beta": 107.04}, "sites": [["Mn", "2a", 0, 0, 0], ["Mn", "4e", 0.208, 0.0287, 0.3317], ["Mn", "4e", 0.4266, 0.0175, 0.104], ["Si", "4e", 0.2114, 0.5784, 0.141], ["O", "4e", 0.0421, 0.7112, 0.1779], ["O", "4e", 0.1967, 0.7077, 0.9946], ["O", "4e", 0.2253, 0.2402, 0.1423], ["O", "4e", 0.3842, 0.7391, 0.2401], ["O", "4e", 0.4032, 0.1973, 0.9415]], "relaxed_in": "r²SCAN+U (U = 1.7 eV on Mn)", "starting_structure": "a calculated one from the Materials Project"}, "values": {"filled_shells": {"Mn 3d": {"electrons_per_atom": 5.1, "centre_eV": -2.83, "lower_mark_eV": -5.5, "upper_mark_eV": -0.5}, "Si 3p": {"electrons_per_atom": 0.9, "centre_eV": -5.73, "lower_mark_eV": -6.9, "upper_mark_eV": -3.0}, "O 2p": {"electrons_per_atom": 5.2, "centre_eV": -4.08, "lower_mark_eV": -6.6, "upper_mark_eV": -1.5}}, "shares_within_0.3_eV_of_the_valence_band_top_percent": {"Mn 3d": 54, "O 2p": 41, "Si 3p": 1, "the rest": 4}, "shares_within_0.3_eV_of_the_conduction_band_bottom_percent": {"Mn 3d": 55, "O 2p": 38, "Si 3p": 1, "the rest": 6}, "shares_of_the_highest_filled_state_percent": {"Mn 3d": 51, "O 2p": 46, "the rest": 3}, "shares_of_the_lowest_empty_state_percent": {"Mn 3d": 55, "O 2p": 37, "Si 3p": 1, "the rest": 7}}, "ground_state": {"method": "r²SCAN+U", "program": "our DFT code", "energy_above_hull_meV_per_atom": 32, "magnetic_order": "antiferromagnetic"}, "notes_on_the_results": {"notes": ["The remaining notes are on the crystal's structure and ground state.", "In its magnetic order, a distortion shifts atoms by up to 0.01 Å, which is averaged out in the structure that is given.", "The electrons with a U may settle in several states, and this is the lowest that a search found in this cell."]}, "run_times": {"this_property": ["Our DFT code, r²SCAN+U single point with density of states (34 atoms, 60 k-points, 576-point k-mesh for the density of states, spin-polarised): 12 min on 16 vCPUs (AMD EPYC)."]}}